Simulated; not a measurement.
{"defect": "interstitial B", "place": "1.5 Å into the amorphous InGaZnO₄ from interface 1, amorphous InGaZnO₄ under amorphous Al₂O₃", "stack": "amorphous Al₂O₃ on amorphous InGaZnO₄", "series": ["an interstitial at one place by the interface (at atom O134) in a stack of amorphous Al₂O₃ on amorphous InGaZnO₄, by its element"], "model": "The clean cell has 270 atoms and is 11.0 × 11.0 Å in the plane. It repeats 14 Å of amorphous InGaZnO₄ and 11 Å of amorphous Al₂O₃, with no vacuum. The periodic stack has 14 Å of amorphous InGaZnO₄ and 11 Å of amorphous Al₂O₃, with two abrupt interfaces and no hydrogen. Both glasses were melted and quenched together, with walls to keep their cations from mixing, on the learned potential NEP89, and then annealed on the learned potential PET-MAD, while a restraint kept the layers from polarising along the normal. This one was chosen from 8 that r²SCAN relaxed, by their energies, gaps, built-in fields and odd coordinations. r²SCAN aged it by keeping whichever of 630 local disturbances lowered it, and relaxed its atoms and its period at a fixed area. The disorder of so small a cell leaves a built-in field of about 0.4 V/nm in the amorphous InGaZnO₄, in r²SCAN. It is one model of many possible local structures.", "method": "Plane-wave PAW DFT in our DFT code, with waves that fade out about a cutoff of 510 eV and end at 561, the one k-point (¼, ¼, ¼) and 0.01 eV of Gaussian smearing. The meta-GGA r²SCAN and the screened hybrid HSE06 each relaxed all the atoms, at a fixed lattice. The learned potential PET-MAD, which knows no charge, relaxed 78 starts near this site and proposed 26 forms. Rough neutral single points, and then the relaxed states' orbitals, suggested which charges could be stable with the Fermi level between about 0.0 and 4.2 eV on HSE06's scale below. No charge past ±4 was tried, nor past ±2 in a cell that differs from the clean one only by an O atom or an added H. r²SCAN relaxed the likeliest forms, and some that were built by rule, with the charge +3, +2 or +1. In each charge that it held, it also relaxed any new form among the lowest two that another learned potential found from those forms and 32 or more distortions. That search had two rounds, whose starts and forms are counted together, repeats included. The second had more and other distortions, and handed up to twice as many forms to r²SCAN. In the end, in the model of the images, one Gaussian and its dipole were replaced, unless that gave a lower energy, by three Gaussian charges of either sign, at the defect's centre and 4 Å above and below it, which add up to its own and are fitted to the far atoms' potential. The forms were then ranked again. HSE06 relaxed the lowest of them and further starts, with the charge +3, +2 or +1. Each charge's lowest state was then solved again, in every functional, with a free spin and a search for lower electronic states. A charge counts only if it stays at the defect. Its periodic images are removed by this study's own solution of Komsa and Pasquarello's model, with a Gaussian charge and a fitted dipole between layers of calculated permittivity, lined up at the far atoms. As a check, HSE06 relaxed each state again in a cell of twice the area, without that search. A layer's band edges are calculated apart, in the same functional on a k-mesh, and lined up by the potential at its inner atoms. They are the bulk material's, and lack a thin layer's confinement, though a monolayer's are those of the lone sheet. A crystal's have r²SCAN's shift from spin–orbit coupling, which nothing else has, and a glass's lie in the tails of its bands. No energy has vibrations or temperature.", "known_errors": "Against 10 measured levels of dangling bonds at Si and SiC under SiO₂, HSE06 was 0.58 eV off on average (28% of the gap). That failed our check, as it did no better between like cases than predicting no change. On Si its +1/0 levels were on average 0.31 eV too low (28%), and its 0/−1 levels 0.13 eV too high (12%). On SiC those of a C adatom over a second-layer C, which may not be the measured centre, were 2.01 eV too high (62%). Against 46 measured levels of main-group defects in bulk crystals, placed in the middle of such stacks' channels, HSE06 gave a value for 43, and was 0.13 eV off on average (7% of the gap). That missed our marks, but beat predicting no change between like cases. Against 24 measured levels of transition metals placed likewise, HSE06 was 0.18 eV off on average (13% of the gap). That passed our check. Against 9 measured levels in insulators, which are less surely assigned, HSE06 gave a value for 7, and was 0.54 eV off on average (8% of the insulator's calculated gap), mostly too low. That missed our marks, but beat predicting no change between like cases. Against 36 measured valence offsets at insulators, HSE06 was 0.73 eV off on average (36% of their size), mostly too low. That missed our marks, but beat predicting no change between like cases. HSE06's isotropic hyperfine couplings were a median of 22% from 9 measured ones. That missed our marks, but beat predicting no change between like cases. This stack's HSE06 barrier for holes from amorphous InGaZnO₄ into amorphous Al₂O₃, as a mean over its interfaces, is 1.21 eV (127%) under one laboratory's measurement, and has the opposite sign, so which side's band edge is the higher is probably wrong here. A 4×4 k-mesh moved r²SCAN's formation energies of seven defects by up to 0.03 eV (about 1%) in a stack on Si that is 12 Å wide, and a Si vacancy's by 0.18 eV (about 5%) in one of 11 Å. The search for forms had one round unless the method says two, and it can miss a lower one, above all in a glass. After one round, a harder search put some charge over 0.1 eV lower in r²SCAN in 18 of 70 random defects, by 0.55 eV on average (19% of those formation energies) and up to 1.3. After two, a third round did so in 8 of 50 others, by 0.47 eV on average (23% of those formation energies) and up to 1.0. A state with fewer than two unpaired electrons had our DFT code's light search for lower electronic states, and its standard one lowered none of 180 such states. In 139 defects, VASP's r²SCAN levels on the same structures differed by 0.02 eV on average (0.8% of the first layer's HSE06 gap).", "notes": ["In HSE06 these atoms have left their sites in the clean stack, by up to 2.7 Å: in charge +2 and +1, O130. The energies and levels of such a charge include that rearrangement.", "In HSE06's charge +2 and +1 the added atom has pushed one of the stack's own over 2 Å away. The place given is the added atom's, and the trap may lie several Å from it.", "In HSE06's charge +3 the atoms that have moved or rebonded reach nearly or right across the cell, so that form may need its own periodic images. ", "A level within about 1 eV of an edge of amorphous InGaZnO₄ may be that of a carrier which the glass traps by itself, beside the defect.", "In charge +3 it lies 0.5 Å into the amorphous InGaZnO₄ from interface 1, amorphous InGaZnO₄ under amorphous Al₂O₃.", "In HSE06 the valence band of amorphous Al₂O₃ reaches into the gap of amorphous InGaZnO₄, to 0.40 eV, so a level or a Fermi level under that lies in that band.", "At a level outside the gap of amorphous InGaZnO₄, one of the two charges would in time give its carrier to those bands. It stays at the defect here, since this thin cell's gap is wider or its own atoms hold it."], "conventions": "Edges, levels and orbitals count from each functional's own valence edge of amorphous InGaZnO₄, where that layer comes nearest to the defect. A formation energy has the Fermi level there, and exchanges atoms with α-rhombohedral B. A solid element has its r²SCAN structure, a dense k-mesh, and no spin unless it's Cr, Mn, Fe, Co or Ni. Atoms keep their numbers in the clean stack. The near atoms' places count from the defect's centre, with z across the layers. Each is at its periodic image nearest that, so a bond may cross the cell's edge. An IAO charge is an atom's charge in our DFT code's intrinsic atomic orbitals. A distortion includes any shift of whole layers against each other, which so small a cell can exaggerate.", "band_edges_eV": {"HSE06": {"amorphous InGaZnO₄": {"valence": 0.0, "conduction": 2.62}, "amorphous Al₂O₃": {"valence": 0.4, "conduction": 5.84}}, "HISS": {"amorphous InGaZnO₄": {"valence": 0.0, "conduction": 3.55}, "amorphous Al₂O₃": {"valence": 0.34, "conduction": 6.84}}, "TASK": {"amorphous InGaZnO₄": {"valence": 0.0, "conduction": 2.47}, "amorphous Al₂O₃": {"valence": 0.31, "conduction": 6.42}}, "r²SCAN": {"amorphous InGaZnO₄": {"valence": 0.0, "conduction": 1.51}, "amorphous Al₂O₃": {"valence": 0.37, "conduction": 4.75}}}, "lowest held charges as the Fermi level rises through the gap of amorphous InGaZnO₄": {"HSE06": ["+3"], "HISS": ["+3"], "TASK": ["+3", "+1"], "r²SCAN": ["+3"]}, "charge_transition_levels": [{"charges": "+3/+2", "eV": {"HSE06": 3.6, "HISS": 4.42, "TASK": 2.76, "r²SCAN": 2.62}, "against amorphous InGaZnO₄": {"over the conduction edge": ["HSE06", "HISS", "TASK", "r²SCAN"]}, "in_HSE06": {"both_charges_can_be_the_lowest": false, "mass_weighted_distortion_angstrom_root_u": 24.1, "note": "The two charges differ in their bonds, so the distortion and any relaxation energy include that rebonding, which may have a barrier.", "from the edges of amorphous InGaZnO₄, eV": {"over_valence": 3.6, "under_conduction": -0.98}, "from the edges of amorphous Al₂O₃, eV": {"over_valence": 3.2, "under_conduction": 2.24}, "at the fixed atoms of charge +2": {"vertical_level_eV": 1.31, "relaxation_energy_eV": 2.29}}}, {"charges": "+3/+1", "eV": {"HSE06": 3.08, "HISS": 3.81, "TASK": 2.36, "r²SCAN": 2.17}, "against amorphous InGaZnO₄": {"over the conduction edge": ["HSE06", "HISS", "r²SCAN"], "in the gap": ["TASK"]}, "in_HSE06": {"both_charges_can_be_the_lowest": true, "mass_weighted_distortion_angstrom_root_u": 24.5, "note": "The two charges differ in their bonds, so the distortion and any relaxation energy include that rebonding, which may have a barrier.", "from the edges of amorphous InGaZnO₄, eV": {"over_valence": 3.08, "under_conduction": -0.46}, "from the edges of amorphous Al₂O₃, eV": {"over_valence": 2.68, "under_conduction": 2.76}}}, {"charges": "+2/+1", "eV": {"HSE06": 2.57, "HISS": 3.21, "TASK": 1.95, "r²SCAN": 1.72}, "against amorphous InGaZnO₄": {"in the gap": ["HSE06", "HISS", "TASK"], "over the conduction edge": ["r²SCAN"]}, "in_HSE06": {"both_charges_can_be_the_lowest": false, "mass_weighted_distortion_angstrom_root_u": 4.5, "note": "The two charges differ in their bonds, so the distortion and any relaxation energy include that rebonding, which may have a barrier.", "from the edges of amorphous InGaZnO₄, eV": {"over_valence": 2.57, "under_conduction": 0.06}, "from the edges of amorphous Al₂O₃, eV": {"over_valence": 2.16, "under_conduction": 3.27}, "at the fixed atoms of charge +1": {"vertical_level_eV": 1.48, "relaxation_energy_eV": 1.09}, "eV in a cell of twice the area": 2.53}}], "U = E(q+1) + E(q−1) − 2E(q), in eV, by q": {"+2": {"HSE06": -1.03, "HISS": -1.21, "TASK": -0.81, "r²SCAN": -0.9}}, "charge_states": [{"charge": "+3", "formation_energy_eV": {"HSE06": -9.34, "HISS": -11.28, "r²SCAN": -6.54}, "in_HSE06": {"net_spin_moment_mu_B": 0, "atoms": [{"atom": "B271", "bonds_angstrom": {"O84": 1.347, "O112": 1.374, "O62": 1.383}, "bond_angles_degrees": [112.2, 120.0, 127.1], "iao_charge": 0.58}, {"atom": "Ga7", "bonds_angstrom": {"O225": 1.813, "O102": 1.846, "O119": 1.937, "O117": 1.943}, "bond_angles_degrees": [89.5, 96.4, 101.1, 107.9, 127.5, 138.1], "iao_charge": 1.18, "iao_charge_in_the_clean_stack": 1.17}, {"atom": "O84", "bonds_angstrom": {"B271": 1.347, "Ga14": 1.848, "Zn59": 2.192}, "bond_angles_degrees": [81.2, 106.7, 120.6], "iao_charge": -0.67, "iao_charge_in_the_clean_stack": -0.89}, {"atom": "Ga12", "bonds_angstrom": {"O74": 1.8, "O83": 1.852, "O259": 1.867, "O119": 1.914}, "bond_angles_degrees": [83.7, 88.4, 107.3, 118.6, 119.3, 127.8], "iao_charge": 1.12, "iao_charge_in_the_clean_stack": 1.11}, {"atom": "O268", "bonds_angstrom": {"Ga3": 1.841, "Al180": 1.886, "Ga14": 1.925}, "bond_angles_degrees": [99.7, 100.9, 159.0], "iao_charge": -0.83, "iao_charge_in_the_clean_stack": -0.85}, {"atom": "Ga14", "bonds_angstrom": {"O264": 1.815, "O84": 1.848, "O260": 1.897, "O268": 1.925}, "bond_angles_degrees": [80.5, 100.2, 104.9, 113.7, 120.7, 122.8], "iao_charge": 1.12, "iao_charge_in_the_clean_stack": 1.07}, {"atom": "O138", "bonds_angstrom": {"Ga3": 1.915, "Zn44": 2.026, "In38": 2.145}, "bond_angles_degrees": [94.8, 100.9, 111.9], "iao_charge": -0.94, "iao_charge_in_the_clean_stack": -0.88}, {"atom": "In31", "bonds_angstrom": {"O130": 1.962, "O70": 2.027, "O206": 2.287, "O218": 2.306, "O117": 2.325}, "iao_charge": 1.26, "iao_charge_in_the_clean_stack": 1.25}], "new_bonds_angstrom": {"Ga6–O258": 2.12, "Ga7–O117": 1.94, "Ga14–O268": 1.92, "In25–O134": 2.44, "In31–O218": 2.31, "O62–B271": 1.38, "O84–B271": 1.35, "O112–B271": 1.37, "Al182–O196": 1.92}, "broken_bonds_angstrom": {"Ga7–O84": 3.77, "Ga12–O268": 2.57, "Ga14–O138": 2.32, "In31–O112": 3.33, "O62–Al182": 2.85}, "largest_move_of_a_host_atom_angstrom": {"within 5 Å": 1.08, "beyond": 0.49}, "included_correction_for_periodic_images_eV": 0.69, "near_atoms_angstrom": {"O112": [-1.62, -0.47, 0.15], "O105": [1.48, 0.12, 0.95], "O130": [0.99, -1.94, -0.3], "B271": [-2.01, 0.48, 1.07], "In40": [2.21, -0.26, -1.04], "Al149": [1.21, -1.56, 1.48], "O84": [-2.17, 1.76, 0.67], "Zn59": [-2.65, 0.76, -1.22], "Al179": [-2.03, -1.77, 1.38], "O134": [-0.4, -2.01, 2.22], "Al169": [1.78, 1.45, 1.99], "O241": [-1.44, 1.46, -2.54], "O62": [-2.37, -0.07, 2.28], "Ga2": [0.16, 2.35, -2.41], "In31": [-0.23, -3.16, -1.22], "O119": [1.91, 2.84, 0.81], "O206": [-0.38, -1.8, -3.05], "O102": [-0.06, 3.85, -1.31], "Ga7": [0.64, 4.24, 0.35], "Ga14": [-3.68, 2.71, 1.17], "O225": [-0.26, 4.42, 1.92], "O117": [0.64, -4.83, 0.15], "O138": [-3.92, 2.85, -1.14], "O70": [-1.71, -4.22, -2.11], "Ga12": [3.64, 3.65, 0.74], "O218": [1.02, -4.28, -2.81], "O260": [-3.95, 2.02, 2.92], "In38": [-3.66, 2.67, -3.26], "Ga3": [5.45, 1.87, -0.89], "O268": [-5.44, 1.95, 0.94], "O74": [4.53, 3.64, -0.82], "O264": [-3.69, 4.51, 1.37], "Al180": [5.01, 1.89, 2.74], "O83": [2.88, 5.22, 1.35], "O259": [4.35, 3.57, 2.47], "Zn44": [-4.72, 4.64, -0.62]}}, "higher_forms_without_the_electronic_search": {"HSE06": [{"eV_higher": 0.06, "net_spin_moment_mu_B": 0, "new_bonds_angstrom": {"Ga6–O258": 2.11, "Ga7–O117": 1.98, "In25–O134": 2.45, "In31–O218": 2.34, "Zn59–O224": 2.27, "O62–B271": 1.39, "O84–B271": 1.34, "O98–Al182": 2.07, "O112–B271": 1.38, "Al182–O196": 1.91}, "broken_bonds_angstrom": {"Ga7–O84": 3.52, "In31–O112": 3.31, "Zn59–O84": 2.61, "O62–Al182": 2.78}}], "r²SCAN": [{"eV_higher": 0.1, "net_spin_moment_mu_B": 0, "new_bonds_angstrom": {"Ga6–O258": 2.09, "Ga7–O117": 1.95, "Ga14–O268": 1.96, "In31–O218": 2.35, "O62–B271": 1.39, "O84–B271": 1.35, "O98–Al182": 2.08, "O112–B271": 1.39, "Al182–O196": 1.92}, "broken_bonds_angstrom": {"Ga7–O84": 3.78, "Ga12–O268": 2.48, "In31–O112": 3.27, "O62–Al182": 2.84}}, {"eV_higher": 0.23, "net_spin_moment_mu_B": 0, "new_bonds_angstrom": {"Ga6–O258": 2.15, "Ga7–O83": 2.2, "Ga7–O117": 1.98, "Ga14–O115": 1.97, "Ga14–O225": 1.98, "In25–O134": 2.4, "In31–O218": 2.34, "Zn59–O138": 2.13, "O62–B271": 1.4, "O84–B271": 1.35, "O98–Al182": 1.98, "O112–B271": 1.37, "Al146–O213": 2.05, "Al182–O196": 1.97}, "broken_bonds_angstrom": {"Ga7–O84": 3.41, "Ga14–O138": 3.45, "Ga14–O260": 2.5, "In31–O112": 3.28, "O62–Al182": 2.42}}, {"eV_higher": 0.29, "net_spin_moment_mu_B": 0, "new_bonds_angstrom": {"Ga6–O258": 2.08, "Ga7–O83": 2.27, "Ga7–O117": 2.0, "Ga11–O264": 1.97, "In25–O134": 2.4, "In31–O218": 2.31, "Zn44–O104": 2.13, "Zn60–O126": 2.25, "O62–B271": 1.38, "O84–B271": 1.35, "O98–Al182": 2.05, "O112–B271": 1.39, "Al192–O216": 1.87}, "broken_bonds_angstrom": {"Ga7–O84": 3.49, "Ga11–O216": 3.13, "In31–O112": 3.34, "Zn44–O264": 2.98}}, {"eV_higher": 0.49, "net_spin_moment_mu_B": 0, "new_bonds_angstrom": {"Ga6–O258": 2.07, "Zn59–O138": 2.2, "O84–B271": 1.41, "O98–Al182": 2.09, "O105–B271": 1.4, "O112–B271": 1.39, "Al146–O213": 2.08}, "broken_bonds_angstrom": {"In31–O112": 3.19, "In40–O105": 3.1, "Zn44–O138": 2.4, "Zn59–O84": 2.9, "O82–Al171": 2.53}}, {"eV_higher": 0.72, "net_spin_moment_mu_B": 0, "new_bonds_angstrom": {"Ga6–O258": 2.2, "In31–O218": 2.45, "O105–B271": 1.4, "O112–B271": 1.35, "O130–B271": 1.38, "Al146–O213": 2.22}, "broken_bonds_angstrom": {"In31–O112": 2.92, "In40–O105": 2.86, "In40–O130": 2.63, "O82–Al171": 2.37}}, {"eV_higher": 0.79, "net_spin_moment_mu_B": 0, "new_bonds_angstrom": {"In31–O218": 2.2, "Zn60–O126": 2.21, "O112–B271": 1.36, "O130–B271": 1.36, "O134–B271": 1.39}, "broken_bonds_angstrom": {"In31–O112": 2.99, "Zn60–O129": 2.64, "O82–Al171": 2.39, "O134–Al171": 2.84, "Al156–O210": 2.48, "Al188–O229": 2.84}}, {"eV_higher": 0.89, "net_spin_moment_mu_B": 0, "new_bonds_angstrom": {"Ga6–O258": 2.13, "In31–O106": 2.21, "Zn44–O104": 2.21, "Zn47–O268": 2.0, "O62–B271": 1.39, "O98–Al182": 2.08, "O112–B271": 1.36, "O134–B271": 1.39, "Al146–O213": 2.18, "Al179–O266": 1.71}, "broken_bonds_angstrom": {"Ga3–O266": 2.91, "Ga12–O268": 2.68, "In25–O106": 3.79, "In29–O104": 2.72, "In31–O112": 3.04, "In40–O103": 2.98, "Zn47–O266": 3.29, "O62–Al179": 3.17, "O134–Al179": 3.58}}]}}, {"charge": "+2", "formation_energy_eV": {"HSE06": -5.74, "HISS": -6.87, "r²SCAN": -3.92}, "in_HSE06": {"net_spin_moment_mu_B": 1, "atoms": [{"atom": "B271", "bonds_angstrom": {"O130": 1.323, "O112": 1.371, "O105": 1.435}, "bond_angles_degrees": [112.9, 123.4, 123.6], "iao_charge": 0.6}, {"atom": "In31", "bonds_angstrom": {"O70": 2.077, "O117": 2.146, "O206": 2.304, "O218": 2.491}, "bond_angles_degrees": [75.7, 76.2, 83.7, 83.9, 95.6, 159.3], "iao_charge": 0.94, "iao_charge_in_the_clean_stack": 1.25}, {"atom": "O112", "bonds_angstrom": {"B271": 1.371, "Al179": 1.844, "Zn59": 2.141}, "bond_angles_degrees": [100.3, 115.6, 128.5], "iao_charge": -0.72, "iao_charge_in_the_clean_stack": -1.04}, {"atom": "O130", "bonds_angstrom": {"B271": 1.323, "In40": 2.144, "Ga2": 2.277}, "bond_angles_degrees": [97.8, 112.6, 148.7], "iao_charge": -0.62, "iao_charge_in_the_clean_stack": -0.87}, {"atom": "In40", "bonds_angstrom": {"O78": 2.088, "O90": 2.092, "O130": 2.144, "O246": 2.171, "O103": 2.192}, "iao_charge": 1.27, "iao_charge_in_the_clean_stack": 1.29}, {"atom": "O105", "bonds_angstrom": {"B271": 1.435, "Al149": 1.757, "Al169": 1.851}, "bond_angles_degrees": [112.7, 120.0, 124.2], "iao_charge": -0.7, "iao_charge_in_the_clean_stack": -0.9}, {"atom": "O82", "bonds_angstrom": {"Al149": 1.76, "Al172": 1.924, "Al153": 1.948}, "bond_angles_degrees": [88.9, 90.6, 118.3], "iao_charge": -0.88, "iao_charge_in_the_clean_stack": -0.87}, {"atom": "Al171", "bonds_angstrom": {"O228": 1.827, "O229": 1.832, "O205": 1.841, "O134": 1.854, "O210": 1.857}, "iao_charge": 1.27, "iao_charge_in_the_clean_stack": 1.25}], "new_bonds_angstrom": {"Ga2–O130": 2.28, "Ga6–O258": 2.26, "In31–O218": 2.49, "O105–B271": 1.43, "O112–B271": 1.37, "O130–B271": 1.32}, "broken_bonds_angstrom": {"In31–O112": 2.83, "In31–O130": 3.68, "In40–O105": 2.98, "O82–Al171": 2.42, "O130–Al149": 3.81}, "largest_move_of_a_host_atom_angstrom": {"within 5 Å": 2.61, "beyond": 0.37}, "hirshfeld_spins": {"In31": 0.4, "O117": 0.11, "O206": 0.07}, "hyperfine_couplings_MHz": [{"atom": "In31", "isotope": "In-115", "isotropic": 6883.4, "principal_values": [6802.1, 6822.6, 7025.6]}, {"atom": "O117", "isotope": "O-17", "isotropic": -83.0, "principal_values": [-121.4, -63.8, -63.6]}, {"atom": "O206", "isotope": "O-17", "isotropic": -88.6, "principal_values": [-110.2, -78.0, -77.7]}, {"atom": "O112", "isotope": "O-17", "isotropic": -52.7, "principal_values": [-66.9, -45.7, -45.5]}], "localised_orbitals": [{"eV": 1.77, "spin": "up", "filling": 1.0, "share_on_the_near_atoms": 0.54, "largest_shares": {"In31": 0.36, "O117": 0.11, "O206": 0.08, "O112": 0.06}}], "included_correction_for_periodic_images_eV": 0.35, "near_atoms_angstrom": {"B271": [0.04, -0.04, 0.0], "O130": [0.5, 0.62, -1.05], "O112": [-1.21, -0.61, 0.04], "O105": [1.0, -0.16, 1.06], "Zn59": [-2.37, 0.96, -0.84], "O84": [-1.5, 2.22, 0.54], "Al149": [1.17, -1.68, 1.91], "Al179": [-2.02, -1.51, 1.44], "Al169": [1.69, 1.27, 2.0], "In40": [2.56, 0.16, -1.47], "O134": [-0.48, -1.97, 2.39], "O119": [1.75, 2.53, 0.76], "In31": [-0.24, -2.99, -1.12], "O62": [-2.29, -0.02, 2.44], "Ga7": [0.02, 3.35, 0.39], "O241": [-1.52, 1.65, -2.56], "Ga2": [0.26, 2.31, -2.55], "O206": [-0.4, -1.72, -3.04], "O90": [1.89, 1.58, -2.85], "O246": [3.81, -1.02, -0.14], "O78": [2.66, -1.64, -2.53], "O82": [1.94, -1.32, 3.45], "O117": [0.45, -4.52, 0.22], "O210": [-0.92, -0.55, 4.62], "Al171": [-0.19, -2.2, 4.21], "O70": [-1.64, -4.19, -2.08], "O103": [4.49, 1.01, -2.05], "Al153": [3.74, -0.58, 3.43], "O218": [1.1, -4.25, -2.81], "Al172": [2.65, -3.1, 3.49], "O229": [0.74, -3.73, 3.81], "O205": [-1.82, -2.86, 4.74], "O228": [0.5, -2.14, 5.9]}}, "change of HSE06's formation energy in a cell of twice the area, eV": 0.1}, {"charge": "+1", "formation_energy_eV": {"HSE06": -3.17, "HISS": -3.65, "r²SCAN": -2.2}, "in_HSE06": {"net_spin_moment_mu_B": 0, "atoms": [{"atom": "B271", "bonds_angstrom": {"O130": 1.328, "O112": 1.372, "O105": 1.437}, "bond_angles_degrees": [112.8, 123.4, 123.8], "iao_charge": 0.6}, {"atom": "In31", "bonds_angstrom": {"O70": 2.167, "O117": 2.302}, "bond_angles_degrees": [88.6], "iao_charge": 0.66, "iao_charge_in_the_clean_stack": 1.25}, {"atom": "O112", "bonds_angstrom": {"B271": 1.372, "Al179": 1.846, "Zn59": 2.073}, "bond_angles_degrees": [102.1, 120.3, 127.8], "iao_charge": -0.74, "iao_charge_in_the_clean_stack": -1.04}, {"atom": "O130", "bonds_angstrom": {"B271": 1.328, "In40": 2.141, "Ga2": 2.246}, "bond_angles_degrees": [98.4, 112.6, 147.9], "iao_charge": -0.63, "iao_charge_in_the_clean_stack": -0.87}, {"atom": "In40", "bonds_angstrom": {"O78": 2.083, "O90": 2.097, "O130": 2.141, "O246": 2.187, "O103": 2.213}, "iao_charge": 1.27, "iao_charge_in_the_clean_stack": 1.29}, {"atom": "O105", "bonds_angstrom": {"B271": 1.437, "Al149": 1.769, "Al169": 1.834}, "bond_angles_degrees": [116.0, 116.4, 125.8], "iao_charge": -0.7, "iao_charge_in_the_clean_stack": -0.9}, {"atom": "O82", "bonds_angstrom": {"Al149": 1.8, "Al172": 1.913, "Al153": 1.928}, "bond_angles_degrees": [90.3, 91.1, 119.6], "iao_charge": -0.89, "iao_charge_in_the_clean_stack": -0.87}, {"atom": "Al171", "bonds_angstrom": {"O134": 1.831, "O229": 1.835, "O228": 1.838, "O205": 1.856, "O210": 1.865}, "iao_charge": 1.27, "iao_charge_in_the_clean_stack": 1.25}], "new_bonds_angstrom": {"Ga2–O130": 2.25, "Ga6–O258": 2.27, "O105–B271": 1.44, "O112–B271": 1.37, "O130–B271": 1.33}, "broken_bonds_angstrom": {"In31–O112": 2.87, "In31–O130": 3.58, "In40–O105": 2.99, "O82–Al171": 2.4, "O130–Al149": 3.75}, "largest_move_of_a_host_atom_angstrom": {"within 5 Å": 2.64, "beyond": 0.36}, "localised_orbitals": [{"eV": 1.88, "spin": "both", "filling": 1.0, "share_on_the_near_atoms": 0.57, "largest_shares": {"In31": 0.38, "O117": 0.12, "O206": 0.07}}], "included_correction_for_periodic_images_eV": 0.08, "near_atoms_angstrom": {"B271": [0.0, 0.0, 0.0], "O130": [0.48, 0.64, -1.06], "O112": [-1.28, -0.49, 0.08], "O105": [0.96, -0.1, 1.07], "Zn59": [-2.38, 1.02, -0.82], "Al149": [1.15, -1.71, 1.78], "O84": [-1.48, 2.3, 0.56], "Al179": [-2.02, -1.5, 1.44], "Al169": [1.66, 1.3, 2.01], "In40": [2.52, 0.13, -1.48], "In31": [-0.1, -2.89, -0.97], "O134": [-0.48, -1.95, 2.39], "O119": [1.75, 2.58, 0.78], "O62": [-2.3, -0.03, 2.48], "O241": [-1.52, 1.68, -2.57], "Ga2": [0.26, 2.34, -2.52], "Ga7": [0.03, 3.47, 0.44], "O90": [1.89, 1.59, -2.85], "O246": [3.79, -1.03, -0.12], "O82": [1.92, -1.33, 3.37], "O78": [2.74, -1.61, -2.59], "Al171": [-0.18, -2.17, 4.18], "O210": [-0.92, -0.52, 4.64], "O117": [0.42, -4.78, 0.23], "O70": [-1.56, -4.05, -2.07], "O103": [4.47, 1.0, -2.04], "Al153": [3.7, -0.59, 3.41], "Al172": [2.62, -3.11, 3.46], "O229": [0.73, -3.74, 3.87], "O205": [-1.82, -2.83, 4.75], "O228": [0.51, -2.12, 5.89]}}, "change of HSE06's formation energy in a cell of twice the area, eV": 0.07, "higher_forms_without_the_electronic_search": {"r²SCAN": [{"eV_higher": 0.48, "net_spin_moment_mu_B": 0, "new_bonds_angstrom": {"In40–B271": 2.14, "O105–B271": 1.38, "O130–B271": 1.36}, "broken_bonds_angstrom": {"In40–O105": 3.16, "In40–O130": 2.92}}, {"eV_higher": 0.76, "net_spin_moment_mu_B": 0, "new_bonds_angstrom": {"Ga7–O83": 2.09, "Ga7–O117": 2.01, "Ga14–B271": 2.03, "O62–B271": 1.51, "O84–B271": 1.29, "O98–Al182": 2.07}, "broken_bonds_angstrom": {"Ga7–O84": 3.65, "Ga14–O84": 2.96}}]}}], "agreement_of_the_functionals": {"formation_energies_of_one_sign": "3 of 3"}, "run_times": ["r²SCAN relaxation in our DFT code (270 atoms): 71 s on 16 vCPUs (AMD EPYC).", "search of the defect's forms with the learned potential PET-MAD, 2 runs (271 atoms): 566 to 707 s each on 16 vCPUs (AMD EPYC).", "r²SCAN single point with a search for lower states in our DFT code (270 atoms): 135 s on 16 vCPUs (AMD EPYC).", "r²SCAN rough single points on the proposed forms in our DFT code, 7 runs (271 atoms): 37 to 209 s each on 16 vCPUs (AMD EPYC 9755).", "r²SCAN relaxation in our DFT code, 23 runs (270 to 271 atoms): 12 to 37 s each on one H100.", "relaxations with a learned potential, and not DFT, 5 runs (271 atoms): 9 to 21 s each on one shared H100.", "r²SCAN single point with a search for lower states in our DFT code, 4 runs (271 atoms): 13 to 20 s each on one H100.", "HSE06 relaxation in our DFT code (270 atoms): 19 s on one H200.", "HSE06 single point with a search for lower states in our DFT code (270 atoms): 35 s on one H200.", "HSE06 relaxation in our DFT code, 7 runs (271 to 541 atoms): 19 to 98 s each on one H100.", "HSE06 single point with a search for lower states in our DFT code, 6 runs (271 atoms): 38 to 74 s each on one H100.", "HISS single point with a search for lower states in our DFT code, 4 runs (270 to 271 atoms): 52 to 75 s each on one H100.", "TASK single point with a search for lower states in our DFT code, 3 runs (271 atoms): 13 to 19 s each on one H100.", "TASK single point with a search for lower states in our DFT code (270 atoms): 129 s on 16 vCPUs (AMD EPYC).", "HSE06 relaxation in our DFT code (540 atoms): 555 s on 60 vCPUs (Intel Xeon)."]}